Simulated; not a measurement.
{"formula": "InSe3", "space_group": "P1", "property": "effective masses", "method": {"name": "r²SCAN+rVV10 without spin–orbit coupling or phonons, as the bare bands' conductivity masses, averaged over each edge's carriers at 300 K", "program": "The DFT code and BoltzTraP2 26.3.1", "known_error": "In our tests against HSE06 with spin–orbit coupling, r²SCAN's mean masses were 8% off for the electrons of 12 semiconductors and 13% off for the holes of nine, which were mostly too light."}, "notes": ["A carrier's mass is the harmonic mean over directions.", "The distance to the next band is the least at one k-point, among the states within 0.1 eV of the edge.", "Spin–orbit coupling on its heavy atoms can change the masses markedly.", "Coordinates of k are in the reciprocal axes of the conventional cell."], "caution": "The crystal's structure or ground state is in some doubt; see the notes after the results.", "structure": {"cell": {"a": 4.08, "b": 6.962, "c": 8.953, "alpha": 69.69, "beta": 78.94, "gamma": 77.81}, "sites": [["In", "1a", 0, 0, 0], ["In", "1a", 0.4384, 0.7102, 0.3878], ["Se", "1a", 0.03, 0.6368, 0.2178], ["Se", "1a", 0.0359, 0.0206, 0.7051], ["Se", "1a", 0.2864, 0.4695, 0.6763], ["Se", "1a", 0.3289, 0.1021, 0.3473], ["Se", "1a", 0.3964, 0.2156, 0.0603], ["Se", "1a", 0.8138, 0.7211, 0.724]], "relaxed_in": "r²SCAN+rVV10", "starting_structure": "a calculated one from the Alexandria database"}, "values": {"electron_mass_mₑ": 0.33, "electron_masses_by_direction_mₑ": {"at 5° from the normal to the ab plane": 0.2, "at 25° from [1−10]": 0.43, "at 7° from [110]": 0.62}, "electron_mass_within_layers_mₑ": 0.3, "electron_density_of_states_mass_mₑ": 0.56, "effective_density_of_conduction_states_at_300_K_per_cm3": 1e+19, "conduction_bottom_at": "near k = (−0.01, 0.01, 0.31)", "distance_to_the_next_conduction_band_eV": 0.65, "hole_mass_mₑ": 1.5, "hole_masses_by_direction_mₑ": {"at 3° from a": 0.67, "at 13° from c": 2.7, "at 4° from the normal to the ac plane": 9.2}, "hole_mass_within_layers_mₑ": 1.1, "hole_density_of_states_mass_mₑ": 3.7, "effective_density_of_valence_states_at_300_K_per_cm3": 1.8e+20, "valence_top_at": "near k = (0.03, 0.41, −0.25)", "distance_to_the_next_valence_band_eV": 0.33}, "ground_state": {"method": "r²SCAN+rVV10", "program": "dft", "energy_above_hull_meV_per_atom": 63, "magnetic_order": "none"}, "notes_on_the_results": {"notes": ["The remaining notes are on the crystal's structure and ground state.", "At its size, the gap in r²SCAN+rVV10 is typically 20 to 40% too narrow, by our tests, and can be under half the real one."]}, "run_times": {"this_property": ["r²SCAN+rVV10 single point with band energies, 5 runs (8 atoms, 48 k-points): from 14 s (bands at 249 k-points) to 19 s (bands at 320 k-points) on 16 vCPUs (AMD EPYC), summing to 82 s.", "r²SCAN+rVV10 single point with band energies (8 atoms, 48 k-points, bands at 2 k-points): 15 s on 4 vCPUs (AMD EPYC).", "BoltzTraP2, band interpolation and Boltzmann transport (8 atoms, 4 bands, 606 irreducible k-points): 9 s on 4 vCPUs (AMD EPYC).", "Together these used 23 vCPU-minutes."]}}